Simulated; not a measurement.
{"fragment": "CH3C", "formula": "C2H3", "face": "C54-TiSi₂(131)", "about": "Part of a network of reactions for the thermal atomic layer deposition of TiSi2 on itself. The slab was cut from the crystal at rev-vdW-DF2's lattice (a = 4.805, b = 8.267, c = 8.541 Å), and is 7.5 Å thick, with its lowest 50% of atoms held and Si and Ti outermost. In rev-vdW-DF2 its surface energy is 10% above that of the lowest face that was tried, (111), at chemical potentials midway between those of the film's equilibria with its two neighbouring solids. In rev-vdW-DF2's tests of this slab with Cl, CO and an adatom, a finer k-mesh than the energies' moved an energy of adsorption by up to 0.01 eV (0.8%), a wider cell (where the site was the same) by 0.008 eV (0.5%), and more held layers by 0.01 eV (0.7%), where the percentages are of those energies' mean size. By rev-vdW-DF2's static energies this ending would take up more Si even at the film's Si-poor limit, so a lone fragment here binds to a face that would probably be partly covered. The film is taken to be this form of the crystal, though it may grow in another, or be amorphous.", "method": "Plane-wave PAW DFT. rev-vdW-DF2 made the structures and vibrations, from starts that learned potentials proposed, and r²SCAN+rVV10, optB88-vdW and RPBE are single points on those structures. optB88-vdW is close kin to rev-vdW-DF2, so their agreement shows little, and RPBE has no dispersion, so it binds large fragments too weakly. A star marks what is adsorbed. Each fragment is alone in its cell on a clean face, where a film that grows is crowded and rough. Energies are electronic, with no zero-point energy unless they say so. The slab is Ti24Si48, with its lowest 36 atoms held, in a cell of 1.11 nm² by 25 Å, with a dipole correction. Its k-mesh is 2×2 shifted for structures and 3×3 shifted for energies, which are extrapolated from a Gaussian smearing of 0.2 eV. Each energy had a search for lower electronic states. rev-vdW-DF2's also tested for a magnet, and the other methods have spin only where it found one. Free molecules and solids were relaxed in rev-vdW-DF2 too, in cells and meshes of their own, and each method has one cutoff for them and the slab. Atoms count as bonded within 1.22 times the sum of their covalent radii plus 0.1 Å, and hollows of different stacking aren't told apart. Wavenumbers are with the slab held still, so by the reduced mass the stretch of a bond to one of its atoms is too low, by up to about half where that atom is much the lighter.", "search": "The learned potential PET-MAD relaxed 40 starts, which were made by docking it at random sites. It then tried 16 changes to the lowest. Another learned potential relaxed 96 more starts. DFT relaxed 5 of the proposed structures.", "known_errors": ["Against 9 binding energies of H, O and small molecules on Ru, Rh and Ir, derived from measurements, the mean absolute error was 0.33 eV (29% of the mean size) in rev-vdW-DF2, 0.49 (43%) in r²SCAN+rVV10, 0.33 (29%) in optB88-vdW and 0.29 (25%) in RPBE. In rev-vdW-DF2, all of them were too strong. RPBE's error is mostly that of NH₃ and two alkanes, which it binds too weakly or not at all. In rev-vdW-DF2, 7 differences between them of over 0.2 eV (0.61 on average) were 25% off, and 100% had the right sign. So rev-vdW-DF2 missed our pass mark (0.2 eV and 25%, with differences under 50% off and 85% right in sign). Trends between faces are barely tested. No measured case had a halogen, a precursor or a large ligand, or was on Mo or a compound.", "A random 75 early fragments were searched again, about three times as hard and from another seed. In rev-vdW-DF2 that found a state over 0.1 eV lower (3% of a mean formation energy) in 6 of them, by at most 0.8 eV. The larger ones among them had had about 50 to 65 starts on PET-MAD, where later ones have 112."], "first_starts_that_became_something_else_on_PET-MAD": {"CH2C* + H*": 1}, "formation_energy_eV": {"reaction": "2 CH4(g) → CH3C* + 2.5 H2(g)", "rev-vdW-DF2": 1.32, "r²SCAN+rVV10": 1.49, "optB88-vdW": 1.3, "RPBE": 2.07, "range": "0.77 eV, 50% of their mean size (0.19 eV without RPBE)", "signs": "agree"}, "in_rev-vdW-DF2": {"bonded": "C to 1 Si and 2 Ti; C to 1 Ti; H to 1 Ti", "bonds_to_the_slab_Å": {"C1–Si(s)": [1.84], "C1–Ti(s)": [2.05, 2.14], "C2–Ti(s)": [2.51], "H4–Ti(s)": [2.08]}, "own_bonds_Å": {"C1–C2": 1.49, "C2–H3": 1.1, "C2–H4": 1.16, "C2–H5": 1.1}, "bader_charge_e": -1.45, "bader_charges_e": {"C1": -1.43, "C2": -0.01, "H3": 0.04, "H4": -0.08, "H5": 0.03}, "work_function_eV": {"clean": 4.38, "with_it": 4.17}, "d_band_centre_of_the_bonded_atoms_when_clean_eV": 1.09, "largest_move_of_a_slab_atom_Å": 0.16, "wavenumbers_cm-1": "132 204 241 379 429 474 978 999 1116 1331 1395 1486 2404 2936 2988", "poses_and_their_eV_above_it_on_the_structures_mesh": [["C to 1 Si and 2 Ti; C to 1 Ti; H to 1 Ti", 0.0], ["C to 2 Si and 2 Ti; C to 1 Ti", 0.01]], "structure_Å": "C1 0.00 0.00 0.97; C2 -0.54 0.60 2.23; H3 -1.15 -0.11 2.81; H4 -1.27 1.47 2.05; H5 0.22 1.05 2.89; Ti(s) -0.26 -1.36 -0.53; Ti(s) -1.17 1.47 -0.03; Si(s) 1.50 0.48 0.03"}, "run_times": ["a search for a fragment's poses with the learned potential PET-MAD (77 atoms): 166 s on 16 vCPUs (AMD EPYC).", "relaxations with a learned potential, and not DFT (77 atoms): 8 s on one shared H100.", "rev-vdW-DF2 relaxation of a slab, 6 runs (72 to 77 atoms): 31 to 229 s each on 16 vCPUs (AMD EPYC, Intel Xeon).", "rev-vdW-DF2 single point on a slab, with a search for lower electronic states, 4 runs (72 to 77 atoms): 14 to 477 s each on 16 vCPUs (AMD EPYC, Intel Xeon).", "r²SCAN+rVV10 single point on a slab, with a search for lower electronic states, 2 runs (72 to 77 atoms): 104 to 128 s each on 16 vCPUs (AMD EPYC, Intel Xeon).", "optB88-vdW single point on a slab, with a search for lower electronic states, 2 runs (72 to 77 atoms): 31 to 34 s each on 16 vCPUs (AMD EPYC).", "RPBE single point on a slab, with a search for lower electronic states, 2 runs (72 to 77 atoms): 40 to 42 s each on 16 vCPUs (AMD EPYC, Intel Xeon).", "rev-vdW-DF2 force constants of an adsorbate by finite differences in the DFT code (77 atoms): 1,054 s on 16 vCPUs (Intel Xeon)."]}